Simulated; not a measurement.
{"formula": "RbMnPdCl6", "space_group": "Cm", "property": "relaxed structure and formation energy", "method": {"name": "r²SCAN+U+rVV10 (U = 1.7 eV on Mn)", "program": "dft", "known_error": "On oxides and halides with a U in our tests, it missed measured formation enthalpies by 0.03 eV per atom and volumes by 2% on average. Its competing phases and elements may have used any of our builds. Put on one zero, their energies agreed within 0.13 meV per atom in nine of ten, but about one magnetic run in fifty ended in another state."}, "notes": ["A learned potential took the relaxation's first steps, and DFT finished it. No distortion of lower symmetry was looked for, except any that an order of spins or orbitals brings, so the crystal may be unstable against one.", "The hull is built from a list of measured and predicted phases of these elements, in the same method. Most of those were relaxed by a learned potential and then loosely by DFT, which in a few left the potential's cell as it was.", "The energies of the metals with a U, and of O₂, F₂ and Cl₂, each have a shift that is fitted to measured formation enthalpies.", "A label such as Cl1 counts that element's sites, in the structure's order.", "Our list of phases has no other structure of this formula, so none was compared.", "Its gap is called direct or indirect in the zone of the magnetic cell, which is twice as large as the crystal's primitive cell and folds its bands.", "In our tests on five chlorides and bromides, the gap in r²SCAN with a U was up to 1.5 eV too narrow.", "r²SCAN+U+rVV10 can choose the wrong magnetic order, or give one to a crystal that really has none."], "caution": "Some of these results are doubtful; see the notes after them.", "values": {"formation_energy_eV_per_atom": -1.328, "energy_above_hull_meV_per_atom": 35, "band_gap_eV": 0.28, "gap_is_direct": true, "least_direct_gap_eV": 0.28, "density_g_per_cm3": 3.45, "volume_Å3_per_atom": 24.61, "magnetic_order": "antiferromagnetic", "kind_of_order_is_decided_in_this_method": true, "net_moment_μB_per_formula_unit": 0.0, "dimensions_of_bonding": 3, "is_polar": true, "nearest_neighbours_Å": {"Pd–Cl": 2.3, "Mn–Cl": 2.34, "Rb–Cl": 3.45}, "neighbours": {"Rb": "12 Cl at 3.45 to 3.80 Å [RbCl₁₂ cuboctahedron]", "Mn": "6 Cl at 2.34 to 2.60 Å [MnCl₆ octahedron, uneven bonds, angles 80 to 102°]", "Pd": "6 Cl at 2.30 to 2.56 Å [PdCl₆ octahedron, uneven bonds]", "Cl1": "1 Mn at 2.54 Å, 2 Pd at 2.56 Å and 1 Rb at 3.49 Å", "Cl2": "1 Mn at 2.34 Å and 3 Rb (2 at 3.45 and 1 at 3.58 Å)", "Cl3 and Cl4": "1 Pd at 2.31 to 2.35 Å, 1 Mn at 2.50 to 2.60 Å (Pd–Cl–Mn 94 to 96°) and 2 Rb at 3.58 to 3.65 Å", "Cl5": "1 Pd at 2.30 Å and 3 Rb (2 at 3.47 and 1 at 3.69 Å)", "Cl6": "1 Pd at 2.36 Å, 2 Mn at 2.59 Å and 1 Rb at 3.80 Å"}, "shortest_distances_of_other_pairs_Å": {"Mn–Pd": 3.6}, "lowest_mixture_of_other_formulas": [{"formula": "Rb2PdCl6", "space_group": "Fm-3m", "share_of_atoms": 0.5, "formation_energy_eV_per_atom": -1.424, "structure_is_from": "the Materials Project"}, {"formula": "MnCl2", "space_group": "R-3m", "share_of_atoms": 0.333, "formation_energy_eV_per_atom": -1.635, "structure_is_from": "the Materials Project"}, {"formula": "PdCl2", "space_group": "P2_1/c", "share_of_atoms": 0.167, "formation_energy_eV_per_atom": -0.637, "structure_is_from": "the Materials Project"}], "energy_above_that_mixture_meV_per_atom": 35}, "structure": {"cell": {"a": 11.09, "b": 5.126, "c": 7.84, "beta": 96.37}, "sites": [["Rb", "2a", 0, 0, 0], ["Mn", "2a", 0.3475, 0, 0.5904], ["Pd", "2a", 0.6359, 0, 0.4196], ["Cl", "2a", 0.1389, 0, 0.4213], ["Cl", "2a", 0.3009, 0, 0.8744], ["Cl", "2a", 0.4368, 0, 0.2969], ["Cl", "2a", 0.5689, 0, 0.6935], ["Cl", "2a", 0.6955, 0, 0.1475], ["Cl", "2a", 0.8388, 0, 0.5464]], "relaxed_in": "r²SCAN+U+rVV10 (U = 1.7 eV on Mn)", "before_relaxation": {"source": "a calculated one from the Alexandria database", "space_group": "P1", "cell": {"a": 6.057, "b": 7.005, "c": 7.477, "alpha": 89.63, "beta": 70.41, "gamma": 75.01}, "sites": [["Rb", "1a", 0, 0, 0], ["Mn", "1a", 0.7051, 0.5836, 0.5693], ["Pd", "1a", 0.3401, 0.347, 0.4386], ["Cl", "1a", 0.3371, 0.5037, 0.7161], ["Cl", "1a", 0.3872, 0.1802, 0.1585], ["Cl", "1a", 0.6349, 0.751, 0.843], ["Cl", "1a", 0.6798, 0.462, 0.288], ["Cl", "1a", 0.9376, 0.7651, 0.4008], ["Cl", "1a", 0.9828, 0.2632, 0.6026]]}}, "notes_on_the_results": {"notes": ["The crystal's relaxation moved far from the starting structure.", "The crystal's relaxation began in space group P1 with 9 atoms in the primitive cell, and ended within 0.03 Å of the higher symmetry of space group Cm.", "Through its 6 Cl, Mn shares edges with 3 Pd, and corners with 2 Mn (Mn–Cl–Mn 165°). Through its 6 Cl, Pd shares edges with 3 Mn, and corners with 2 Pd (Pd–Cl–Pd 178°). That count leaves out Rb.", "The formation energy is relative to bcc Rb, Mn's fitted energy, fcc Pd (ferromagnetic in r²SCAN+rVV10, unlike the real metal; the moments lower that metal by about 10 meV per Pd atom) and Cl₂'s fitted energy.", "Occupations of the d shells' natural orbitals, out of 1 for each spin, with U = 1.7 eV on Mn: Mn, majority 1.00 × 3, 0.99 × 2 and minority 0.11, 0.08, 0.04 × 2, 0.02.", "The electrons with a U may settle in several states, and this is the lowest that a search found in this cell."]}, "run_times": {"relaxation_and_ground_state": ["The learned potential PET-OMat, first guess at the structure, which DFT may not use (9 atoms): 11 s on 4 vCPUs (Intel Xeon).", "r²SCAN+U+rVV10 single point, 2 runs (9 atoms, 36 k-points, spin-polarised): 12 to 50 s each on 4 vCPUs.", "r²SCAN+U+rVV10 single point, 26 runs (spin-polarised): from 9 s (18 atoms, 12 k-points, light settings) to 2.3 min (18 atoms, 224 k-points) on 16 vCPUs, summing to 14 min.", "r²SCAN+U+rVV10 search for the lowest filling of the orbitals, 2 runs (spin-polarised, light settings): 15 s (9 atoms, 12 k-points) and 33 s (18 atoms, 8 k-points) on 4 vCPUs (AMD EPYC).", "r²SCAN+U+rVV10 relaxation, 6 runs (spin-polarised): from 36 s (9 atoms, 75 k-points, 14 steps) to 92 s (9 atoms, 448 k-points, 2 steps) on 16 vCPUs, summing to 6.0 min.", "r²SCAN+U+rVV10 single point with band energies, 2 runs (18 atoms, 224 k-points, spin-polarised): 2.2 min (bands at 22 k-points) and 3.8 min (bands at 178 k-points) on 16 vCPUs (Intel Xeon).", "Together these used 7.0 vCPU-hours."]}}